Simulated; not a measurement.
{"formula": "AgBO2", "space_group": "C2/m", "property": "Bader charges", "method": {"name": "r²SCAN, with Bader's analysis of the density", "program": "our DFT code", "known_error": "In our tests on over 100 crystals, our DFT code's and VASP's mean charges of an element differed by 0.01 e in the median, and by about 0.3 e at most, in perchlorates, where our DFT code's match a calculation with all the electrons."}, "notes": ["A Bader charge is not an oxidation state: in a salt it's usually smaller, and in an alloy it also counts how the atoms share the space.", "Our own script averages the atoms' charges, and gives any maximum of the density on a bond between two like atoms of a non-metal or metalloid to those atoms.", "The remaining notes are on the crystal's structure and ground state.", "r²SCAN puts Cu's and Ag's filled d levels too high, so such a compound's gap is typically 0.8 to 1.5 eV too narrow, and can close."], "caution": "The crystal's structure or ground state is in some doubt; see the notes after the results.", "structure": {"cell": {"a": 10.089, "b": 4.033, "c": 5.128, "beta": 109.94}, "sites": [["Ag", "4i", 0.1898, 0, 0.6272], ["B", "4g", 0, 0.2514, 0], ["O", "4i", 0.0215, 0, 0.2206], ["O", "4i", 0.3886, 0, 0.968]], "relaxed_in": "r²SCAN", "starting_structure": "a calculated one from the Alexandria database"}, "values": {"mean_charges_e": {"Ag": 0.65, "B": 2.42, "O": -1.53}, "mean_basin_volumes_Å3": {"Ag": 21.0, "B": 1.2, "O": 13.4}}, "ground_state": {"method": "r²SCAN", "program": "our DFT code", "energy_above_hull_meV_per_atom": 76, "magnetic_order": "none"}, "notes_on_the_results": {"notes": ["The remaining notes are on the crystal's structure and ground state.", "Another structure of this formula, one from the Materials Project in space group Pbcn, lies 76 meV per atom below the crystal."]}, "run_times": {"this_property": ["Our DFT code, r²SCAN single point with Bader charges (8 atoms, 420 k-points): 22 s on 4 vCPUs (AMD EPYC)."]}}